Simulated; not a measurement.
{"material": "amorphous Mg₀.₈Ta₀.₂O₁.₃ on Si", "family": "amorphous insulators on silicon, germanium and other cubic channels", "design": {"channel": "Si", "host": "Mg", "guest": "Ta", "share": 0.2, "nitrogen": 0}, "what": "one periodic stack of amorphous Mg₀.₈Ta₀.₂O₁.₃ and Si(001), with two interfaces", "formula": "Mg48Ta12O94Si88", "method": "A stack is periodic, with two abrupt interfaces on Si(001), and has no native oxide, interlayer, hydrogen or fixed charge. The insulator has just enough extra anions to take the electrons of the faces' cut bonds. The insulator was melted and quenched between the faces by the learned potential PET-MAD, with every mass set to 25 u, under restraints that keep the channel whole, its back bonds free of anions, the anions apart and the film unpolarised. Then r²SCAN relaxed it for up to about eight steps at one k-point, with the channel's inner planes held, and lined up the two sides by the potentials at their atoms. The insulator's edges are medians over 6 cells of the glass alone, which PET-MAD quenched and r²SCAN relaxed. They are from PBE0 with 1/ε∞ of exact exchange, in one snapshot of PET-MAD's zero-point and 300 K vibrations. The channel's edges are HSE06's at r²SCAN's lattice, with the valence edge raised as spin–orbit coupling raises r²SCAN's. The code is our DFT code, but for the channel's lattice and spin–orbit shift and the glass's ε∞, which are VASP's.", "check_against_measurements": {"summary": "This method failed its check, against internal photoemission from one group on 12 channels and photoemission from seven groups on silicon. Between channels, a change in the insulator's conduction edge over the channel's valence edge was 0.68 eV off (root mean square), where 0.5 was allowed and predicting no change gives 0.70. A change of insulator was 0.69 eV off for electrons, against 0.64, and 0.87 for holes, against 0.92. Without silica, both were about twice as far off as predicting no change. Against internal photoemission, the conduction edges of insulators other than silica lay 0.5 eV too low on silicon, on average, and 0.5 eV too high on germanium. Barriers for holes were 0.7 eV too high on average, and Al₂O₃'s and HfO₂'s on silicon 0.9 to 2.3 eV too high. Nine of the alloy channels weren't compared, SiGe among them. The channel's gap, which the barrier for electrons subtracts, is unchecked, as are the density, the permittivity and the bonds.", "properties": {}}, "caveats": ["The potential feels no long-range field, and it sets where the ions near the interface end up, and so the interface's dipole. Melting eight pairs again in r²SCAN moved their mean barriers by up to 0.7 eV, and the standard errors leave that out.", "A stack has a gap if r²SCAN gives it over 0.3 eV at its one k-point. The others are averaged in, and the mean is unsound if they are the majority.", "By our own rule, a cell is partly crystallised if its cations' strongest Bragg peak is over half a perfect crystal's. Glassy ones have 0.15 to 0.4 of it, and some lie between.", "The hybrid's gaps of these glasses can miss those of real films by about 2 eV either way. Silica's is 9.9 eV against a measured 8.9 (Afanas'ev and Stesmans, 2000)."], "against_photoemission": "This very pair wasn't compared. In the check's MgO on Si, the insulator's conduction edge over the channel's valence edge is 0.80 eV below one group's measured value, and the barrier for holes is 0.31 eV above what follows from that group's gap of the insulator. This design may miss by another amount.", "this_stack": {"electron_barrier_ev": 1.515, "hole_barrier_ev": 3.506, "r2scan_gap_at_one_k_point_ev": 1.281}, "mean_of_all_stacks": {"electron_barrier_ev": 1.52, "hole_barrier_ev": 3.501, "percent_with_a_gap": 100.0}, "partly_crystallised": false, "strongest_bragg_peak_of_the_cations": 0.265, "mean_atom_of_the_channel_faces": {"bonds_to_insulator_anions": 2.0, "bonds_to_insulator_cations": 0.125, "bonds_along_the_face": 0.0, "share_with_under_four_bonds": 0.0}, "largest_force_left_ev_angstrom": 0.087, "quench_ps": 14.4, "structure_from_learned_potential": {"lattice_angstrom": [[10.88, 0.0, 0.0], [0.0, 10.88, 0.0], [0.0, 0.0, 31.962]], "sites_fractional": [["Si", 0.9786, 0.9697, 0.4262], ["Si", 0.2765, 0.2688, 0.4245], ["Si", 0.9784, 0.4673, 0.4264], ["Si", 0.2771, 0.7645, 0.4245], ["Si", 0.4792, 0.9796, 0.4281], ["Si", 0.7757, 0.2501, 0.4259], ["Si", 0.4868, 0.4872, 0.425], ["Si", 0.7727, 0.7631, 0.4217], ["Si", 0.1268, 0.3713, 0.3837], ["Si", 0.378, 0.1214, 0.3836], ["Si", 0.1269, 0.8691, 0.385], ["Si", 0.382, 0.6263, 0.3809], ["Si", 0.6306, 0.3693, 0.3864], ["Si", 0.8814, 0.1163, 0.3816], ["Si", 0.6245, 0.8755, 0.3842], ["Si", 0.8804, 0.6173, 0.3831], ["Si", 0.0023, 0.248, 0.3403], ["Si", 0.2477, 0.9993, 0.3415], ["Si", 0.0027, 0.7469, 0.341], ["Si", 0.249, 0.5012, 0.3408], ["Si", 0.5029, 0.2494, 0.3416], ["Si", 0.7475, 0.9999, 0.3404], ["Si", 0.5042, 0.7521, 0.3396], ["Si", 0.7485, 0.4973, 0.3414], ["Si", 0.125, 0.125, 0.2978], ["Si", 0.375, 0.375, 0.2978], ["Si", 0.125, 0.625, 0.2978], ["Si", 0.375, 0.875, 0.2978], ["Si", 0.625, 0.125, 0.2978], ["Si", 0.875, 0.375, 0.2978], ["Si", 0.625, 0.625, 0.2978], ["Si", 0.875, 0.875, 0.2978], ["Si", 0.0, 0.0, 0.2553], ["Si", 0.25, 0.25, 0.2553], ["Si", 0.0, 0.5, 0.2553], ["Si", 0.25, 0.75, 0.2553], ["Si", 0.5, 0.0, 0.2553], ["Si", 0.75, 0.25, 0.2553], ["Si", 0.5, 0.5, 0.2553], ["Si", 0.75, 0.75, 0.2553], ["Si", 0.125, 0.375, 0.2127], ["Si", 0.375, 0.125, 0.2127], ["Si", 0.125, 0.875, 0.2127], ["Si", 0.375, 0.625, 0.2127], ["Si", 0.625, 0.375, 0.2127], ["Si", 0.875, 0.125, 0.2127], ["Si", 0.625, 0.875, 0.2127], ["Si", 0.875, 0.625, 0.2127], ["Si", 0.0, 0.25, 0.1702], ["Si", 0.25, 0.0, 0.1702], ["Si", 0.0, 0.75, 0.1702], ["Si", 0.25, 0.5, 0.1702], ["Si", 0.5, 0.25, 0.1702], ["Si", 0.75, 0.0, 0.1702], ["Si", 0.5, 0.75, 0.1702], ["Si", 0.75, 0.5, 0.1702], ["Si", 0.125, 0.125, 0.1276], ["Si", 0.375, 0.375, 0.1276], ["Si", 0.125, 0.625, 0.1276], ["Si", 0.375, 0.875, 0.1276], ["Si", 0.625, 0.125, 0.1276], ["Si", 0.875, 0.375, 0.1276], ["Si", 0.625, 0.625, 0.1276], ["Si", 0.875, 0.875, 0.1276], ["Si", 0.9943, 0.0039, 0.0851], ["Si", 0.2543, 0.251, 0.085], ["Si", 0.995, 0.502, 0.0854], ["Si", 0.2494, 0.7548, 0.0846], ["Si", 0.4959, 0.0026, 0.0841], ["Si", 0.746, 0.2577, 0.0832], ["Si", 0.4959, 0.5025, 0.0834], ["Si", 0.7487, 0.7545, 0.0847], ["Si", 0.1303, 0.3829, 0.0455], ["Si", 0.3737, 0.1266, 0.0392], ["Si", 0.1215, 0.8818, 0.0433], ["Si", 0.3758, 0.6346, 0.0405], ["Si", 0.618, 0.3821, 0.038], ["Si", 0.8748, 0.1329, 0.0415], ["Si", 0.6259, 0.8833, 0.0419], ["Si", 0.8701, 0.6275, 0.0418], ["Si", 0.0296, 0.2388, 0.0037], ["Si", 0.2236, 0.0209, 0.9983], ["Si", 0.0133, 0.74, 0.0024], ["Si", 0.2247, 0.5313, 0.001], ["Si", 0.5098, 0.2372, 0.9943], ["Si", 0.7284, 0.03, 0.9993], ["Si", 0.5192, 0.7452, 0.9984], ["Si", 0.7223, 0.5351, 0.9971], ["O", 0.0215, 0.4936, 0.474], ["Mg", 0.8842, 0.1, 0.5074], ["Mg", 0.6475, 0.1043, 0.9188], ["Ta", 0.846, 0.7168, 0.7885], ["O", 0.3763, 0.9466, 0.7528], ["O", 0.2702, 0.0365, 0.5378], ["O", 0.5165, 0.3951, 0.6778], ["O", 0.8215, 0.1312, 0.6482], ["Mg", 0.4944, 0.226, 0.7034], ["Ta", 0.2313, 0.2104, 0.6424], ["O", 0.7836, 0.5686, 0.7638], ["O", 0.7287, 0.0261, 0.8685], ["O", 0.4096, 0.8257, 0.6636], ["O", 0.3712, 0.8764, 0.4406], ["Ta", 0.0902, 0.9942, 0.8572], ["O", 0.7689, 0.4974, 0.9508], ["O", 0.8783, 0.6755, 0.5993], ["O", 0.6622, 0.8981, 0.63], ["O", 0.22, 0.7865, 0.6036], ["O", 0.2554, 0.3162, 0.8916], ["Ta", 0.6402, 0.7067, 0.5159], ["O", 0.5066, 0.2766, 0.5307], ["Mg", 0.6809, 0.6088, 0.9075], ["O", 0.2826, 0.7099, 0.8036], ["O", 0.8738, 0.8892, 0.6672], ["O", 0.4956, 0.8182, 0.867], ["O", 0.2972, 0.2886, 0.5942], ["O", 0.0606, 0.715, 0.5332], ["O", 0.6655, 0.351, 0.6124], ["Mg", 0.6297, 0.3795, 0.8637], ["Mg", 0.5471, 0.7232, 0.6888], ["Mg", 0.6842, 0.9635, 0.5738], ["Ta", 0.6656, 0.8773, 0.8495], ["O", 0.2765, 0.7474, 0.8942], ["O", 0.7671, 0.988, 0.9533], ["O", 0.8708, 0.8678, 0.4372], ["Mg", 0.8894, 0.4973, 0.5893], ["Mg", 0.1329, 0.7368, 0.8348], ["Mg", 0.0133, 0.8056, 0.6937], ["O", 0.592, 0.43, 0.798], ["O", 0.268, 0.9546, 0.9552], ["Mg", 0.8402, 0.3456, 0.9312], ["O", 0.7991, 0.251, 0.8032], ["O", 0.263, 0.621, 0.7094], ["O", 0.6211, 0.6426, 0.9816], ["O", 0.0755, 0.5266, 0.5911], ["O", 0.2859, 0.5004, 0.5268], ["O", 0.8837, 0.4186, 0.6476], ["O", 0.2595, 0.4711, 0.9567], ["O", 0.3813, 0.3782, 0.4348], ["O", 0.0311, 0.2545, 0.729], ["O", 0.5203, 0.5258, 0.8891], ["Mg", 0.802, 0.2361, 0.5923], ["Mg", 0.4906, 0.9668, 0.6277], ["O", 0.9731, 0.6485, 0.8205], ["O", 0.1058, 0.9004, 0.802], ["Mg", 0.3703, 0.1756, 0.8935], ["O", 0.3116, 0.1724, 0.6966], ["Ta", 0.2617, 0.7203, 0.6601], ["O", 0.9309, 0.7951, 0.7464], ["Ta", 0.0433, 0.7288, 0.5889], ["Ta", 0.9571, 0.484, 0.8547], ["O", 0.4782, 0.7695, 0.5171], ["Ta", 0.4381, 0.3381, 0.7956], ["O", 0.4779, 0.2589, 0.8477], ["O", 0.3242, 0.5747, 0.6329], ["O", 0.0201, 0.9052, 0.5914], ["Mg", 0.8564, 0.1703, 0.8631], ["Mg", 0.3961, 0.6493, 0.8561], ["O", 0.6229, 0.1362, 0.9844], ["Mg", 0.3327, 0.5828, 0.7647], ["O", 0.7481, 0.1812, 0.4698], ["O", 0.0185, 0.0278, 0.4703], ["Ta", 0.6811, 0.4332, 0.6631], ["O", 0.2437, 0.6879, 0.4662], ["O", 0.9884, 0.3211, 0.9642], ["O", 0.085, 0.1344, 0.6314], ["O", 0.4591, 0.2759, 0.9486], ["O", 0.4889, 0.6691, 0.7437], ["Mg", 0.53, 0.8466, 0.7638], ["O", 0.5263, 0.2039, 0.7633], ["Mg", 0.1197, 0.3813, 0.9247], ["Mg", 0.6158, 0.141, 0.5109], ["Mg", 0.3731, 0.3607, 0.4999], ["O", 0.9733, 0.7901, 0.9571], ["O", 0.0685, 0.5546, 0.8928], ["Mg", 0.3465, 0.4685, 0.6841], ["O", 0.7417, 0.3414, 0.7098], ["O", 0.5695, 0.0789, 0.6767], ["O", 0.1243, 0.641, 0.9858], ["Mg", 0.2102, 0.2761, 0.7366], ["Mg", 0.3932, 0.4213, 0.9191], ["O", 0.7858, 0.5065, 0.8618], ["O", 0.05, 0.8352, 0.8787], ["Mg", 0.1453, 0.1218, 0.5036], ["O", 0.1842, 0.8631, 0.6994], ["Mg", 0.769, 0.7543, 0.6373], ["O", 0.963, 0.333, 0.8838], ["O", 0.3538, 0.4005, 0.7424], ["O", 0.4788, 0.0346, 0.9085], ["O", 0.4664, 0.8062, 0.9556], ["Mg", 0.7463, 0.3878, 0.769], ["O", 0.5076, 0.536, 0.4725], ["O", 0.1272, 0.133, 0.9867], ["O", 0.5773, 0.9802, 0.8038], ["O", 0.191, 0.3699, 0.6669], ["O", 0.7296, 0.8258, 0.5402], ["Ta", 0.7227, 0.9931, 0.6861], ["Mg", 0.2095, 0.3525, 0.8352], ["Mg", 0.1972, 0.9649, 0.5886], ["O", 0.0748, 0.6778, 0.6563], ["O", 0.3232, 0.0538, 0.6271], ["Mg", 0.8825, 0.8971, 0.9172], ["Mg", 0.3961, 0.1559, 0.5661], ["Mg", 0.6343, 0.3972, 0.5526], ["O", 0.0489, 0.4038, 0.8108], ["O", 0.3468, 0.475, 0.8206], ["Mg", 0.9413, 0.9712, 0.7767], ["O", 0.5191, 0.0271, 0.4742], ["O", 0.876, 0.359, 0.4404], ["Mg", 0.9364, 0.3584, 0.5063], ["Mg", 0.6845, 0.1183, 0.7836], ["O", 0.5135, 0.0162, 0.5661], ["O", 0.7594, 0.1066, 0.5515], ["O", 0.2853, 0.2259, 0.7949], ["O", 0.8185, 0.3816, 0.5505], ["O", 0.7411, 0.7779, 0.8916], ["Mg", 0.9746, 0.2523, 0.7857], ["Mg", 0.2505, 0.4715, 0.5861], ["O", 0.7976, 0.0522, 0.7367], ["O", 0.0001, 0.1038, 0.8177], ["Mg", 0.1124, 0.7138, 0.9229], ["O", 0.2604, 0.0191, 0.8716], ["O", 0.9769, 0.0545, 0.8963], ["O", 0.722, 0.2577, 0.8986], ["Mg", 0.9489, 0.0169, 0.6308], ["O", 0.2504, 0.236, 0.473], ["Mg", 0.4169, 0.9412, 0.5183], ["Mg", 0.3803, 0.6299, 0.5011], ["Mg", 0.4161, 0.0736, 0.7931], ["Ta", 0.3809, 0.8896, 0.9115], ["Mg", 0.2362, 0.8419, 0.7634], ["Mg", 0.1386, 0.5882, 0.503], ["Mg", 0.3268, 0.9821, 0.6951], ["Mg", 0.056, 0.4922, 0.6532], ["O", 0.6371, 0.5738, 0.5503], ["O", 0.6467, 0.8577, 0.7138], ["O", 0.6618, 0.7397, 0.8045], ["O", 0.8293, 0.88, 0.8148], ["O", 0.6714, 0.6099, 0.6618], ["O", 0.7145, 0.6916, 0.4619], ["Mg", 0.8983, 0.2597, 0.6879], ["O", 0.0091, 0.212, 0.5256], ["Mg", 0.6081, 0.5937, 0.7776]]}, "structure_after_r2scan": {"lattice_angstrom": [[10.88, 0.0, 0.0], [0.0, 10.88, 0.0], [0.0, 0.0, 31.962]], "sites_fractional": [["Si", 0.9781, 0.9691, 0.4258], ["Si", 0.2762, 0.2688, 0.4248], ["Si", 0.9781, 0.4658, 0.4263], ["Si", 0.277, 0.7633, 0.4244], ["Si", 0.4786, 0.9781, 0.428], ["Si", 0.7748, 0.2496, 0.4251], ["Si", 0.4869, 0.4867, 0.4248], ["Si", 0.7729, 0.7626, 0.4222], ["Si", 0.1268, 0.371, 0.3839], ["Si", 0.3778, 0.1212, 0.384], ["Si", 0.1265, 0.868, 0.3851], ["Si", 0.3821, 0.6257, 0.3809], ["Si", 0.6299, 0.369, 0.3863], ["Si", 0.8806, 0.1155, 0.3815], ["Si", 0.6244, 0.874, 0.3847], ["Si", 0.8804, 0.6173, 0.3836], ["Si", 0.0018, 0.2477, 0.3402], ["Si", 0.2475, 0.9987, 0.3415], ["Si", 0.0021, 0.7465, 0.3408], ["Si", 0.249, 0.5007, 0.3407], ["Si", 0.5019, 0.2492, 0.3414], ["Si", 0.7468, 0.9987, 0.3403], ["Si", 0.5041, 0.7519, 0.3395], ["Si", 0.7489, 0.4973, 0.3413], ["Si", 0.125, 0.125, 0.2978], ["Si", 0.375, 0.375, 0.2978], ["Si", 0.125, 0.625, 0.2978], ["Si", 0.375, 0.875, 0.2978], ["Si", 0.625, 0.125, 0.2978], ["Si", 0.875, 0.375, 0.2978], ["Si", 0.625, 0.625, 0.2978], ["Si", 0.875, 0.875, 0.2978], ["Si", 0.0, 0.0, 0.2553], ["Si", 0.25, 0.25, 0.2553], ["Si", 0.0, 0.5, 0.2553], ["Si", 0.25, 0.75, 0.2553], ["Si", 0.5, 0.0, 0.2553], ["Si", 0.75, 0.25, 0.2553], ["Si", 0.5, 0.5, 0.2553], ["Si", 0.75, 0.75, 0.2553], ["Si", 0.125, 0.375, 0.2127], ["Si", 0.375, 0.125, 0.2127], ["Si", 0.125, 0.875, 0.2127], ["Si", 0.375, 0.625, 0.2127], ["Si", 0.625, 0.375, 0.2127], ["Si", 0.875, 0.125, 0.2127], ["Si", 0.625, 0.875, 0.2127], ["Si", 0.875, 0.625, 0.2127], ["Si", 0.0, 0.25, 0.1702], ["Si", 0.25, 0.0, 0.1702], ["Si", 0.0, 0.75, 0.1702], ["Si", 0.25, 0.5, 0.1702], ["Si", 0.5, 0.25, 0.1702], ["Si", 0.75, 0.0, 0.1702], ["Si", 0.5, 0.75, 0.1702], ["Si", 0.75, 0.5, 0.1702], ["Si", 0.125, 0.125, 0.1276], ["Si", 0.375, 0.375, 0.1276], ["Si", 0.125, 0.625, 0.1276], ["Si", 0.375, 0.875, 0.1276], ["Si", 0.625, 0.125, 0.1276], ["Si", 0.875, 0.375, 0.1276], ["Si", 0.625, 0.625, 0.1276], ["Si", 0.875, 0.875, 0.1276], ["Si", 0.9944, 0.0031, 0.0855], ["Si", 0.254, 0.2505, 0.0853], ["Si", 0.9951, 0.5014, 0.0856], ["Si", 0.2491, 0.7538, 0.0849], ["Si", 0.496, 0.002, 0.0846], ["Si", 0.7459, 0.2566, 0.0834], ["Si", 0.4961, 0.5019, 0.0838], ["Si", 0.7486, 0.7536, 0.0849], ["Si", 0.1286, 0.3805, 0.0459], ["Si", 0.3721, 0.1243, 0.0398], ["Si", 0.1198, 0.8792, 0.0439], ["Si", 0.3737, 0.6315, 0.0408], ["Si", 0.6164, 0.3793, 0.0383], ["Si", 0.8731, 0.1301, 0.0419], ["Si", 0.6241, 0.8809, 0.0422], ["Si", 0.8684, 0.6249, 0.042], ["Si", 0.0279, 0.2355, 0.0047], ["Si", 0.2219, 0.018, 0.9995], ["Si", 0.0115, 0.7373, 0.0031], ["Si", 0.2228, 0.5279, 0.0014], ["Si", 0.508, 0.2334, 0.9952], ["Si", 0.7262, 0.027, 0.0], ["Si", 0.5172, 0.7418, 0.9995], ["Si", 0.7203, 0.5315, 0.9978], ["O", 0.0207, 0.4896, 0.4744], ["Mg", 0.8819, 0.0956, 0.5069], ["Mg", 0.6436, 0.0964, 0.9192], ["Ta", 0.8415, 0.7091, 0.7881], ["O", 0.3717, 0.9384, 0.753], ["O", 0.2682, 0.0321, 0.5377], ["O", 0.517, 0.3862, 0.6791], ["O", 0.8144, 0.1209, 0.6478], ["Mg", 0.4923, 0.2166, 0.7036], ["Ta", 0.2253, 0.2023, 0.6435], ["O", 0.7787, 0.561, 0.7634], ["O", 0.7251, 0.0178, 0.869], ["O", 0.4063, 0.8167, 0.6647], ["O", 0.3698, 0.876, 0.4409], ["Ta", 0.0847, 0.9862, 0.8579], ["O", 0.7653, 0.4918, 0.9513], ["O", 0.8785, 0.6662, 0.5997], ["O", 0.6562, 0.8897, 0.6301], ["O", 0.2212, 0.7728, 0.6033], ["O", 0.2498, 0.3084, 0.8924], ["Ta", 0.6374, 0.7008, 0.5164], ["O", 0.5039, 0.2735, 0.5311], ["Mg", 0.6753, 0.6019, 0.9078], ["O", 0.2768, 0.7022, 0.8042], ["O", 0.8685, 0.8807, 0.6667], ["O", 0.4905, 0.8125, 0.8675], ["O", 0.2928, 0.2805, 0.5954], ["O", 0.0597, 0.7087, 0.5335], ["O", 0.6625, 0.3421, 0.6127], ["Mg", 0.6257, 0.3719, 0.8642], ["Mg", 0.5458, 0.7142, 0.6892], ["Mg", 0.6774, 0.9587, 0.5737], ["Ta", 0.6609, 0.8696, 0.8496], ["O", 0.2732, 0.741, 0.8957], ["O", 0.764, 0.9833, 0.954], ["O", 0.8695, 0.8688, 0.438], ["Mg", 0.8915, 0.4882, 0.5894], ["Mg", 0.1253, 0.7296, 0.8341], ["Mg", 0.0085, 0.7977, 0.6932], ["O", 0.5883, 0.4223, 0.7982], ["O", 0.2659, 0.9508, 0.9565], ["Mg", 0.8347, 0.3376, 0.9325], ["O", 0.7938, 0.2435, 0.8037], ["O", 0.2578, 0.6116, 0.71], ["O", 0.6192, 0.6392, 0.9828], ["O", 0.0769, 0.5195, 0.5919], ["O", 0.2865, 0.498, 0.5271], ["O", 0.883, 0.4088, 0.6473], ["O", 0.2551, 0.4685, 0.9566], ["O", 0.3809, 0.3785, 0.4359], ["O", 0.0279, 0.2424, 0.7299], ["O", 0.5156, 0.5193, 0.8897], ["Mg", 0.7996, 0.2287, 0.5919], ["Mg", 0.4849, 0.9594, 0.6283], ["O", 0.968, 0.6392, 0.8202], ["O", 0.1018, 0.8939, 0.8023], ["Mg", 0.3658, 0.1688, 0.8945], ["O", 0.3091, 0.1649, 0.6971], ["Ta", 0.2595, 0.7109, 0.6607], ["O", 0.929, 0.7873, 0.7465], ["Ta", 0.043, 0.7197, 0.5892], ["Ta", 0.9514, 0.4759, 0.8553], ["O", 0.4772, 0.7674, 0.5175], ["Ta", 0.4342, 0.3311, 0.7964], ["O", 0.4735, 0.2529, 0.8488], ["O", 0.3248, 0.5653, 0.6341], ["O", 0.0239, 0.8978, 0.5934], ["Mg", 0.8515, 0.1631, 0.8635], ["Mg", 0.39, 0.6437, 0.8568], ["O", 0.6213, 0.1333, 0.9852], ["Mg", 0.3278, 0.5751, 0.7653], ["O", 0.7475, 0.183, 0.4697], ["O", 0.0183, 0.0268, 0.4701], ["Ta", 0.6815, 0.4243, 0.6633], ["O", 0.2439, 0.6864, 0.4663], ["O", 0.9845, 0.3163, 0.965], ["O", 0.0714, 0.1385, 0.6361], ["O", 0.4551, 0.2707, 0.9495], ["O", 0.4846, 0.6612, 0.7441], ["Mg", 0.5254, 0.8392, 0.7636], ["O", 0.5225, 0.1966, 0.7637], ["Mg", 0.115, 0.376, 0.9253], ["Mg", 0.6147, 0.1409, 0.5098], ["Mg", 0.3716, 0.358, 0.5001], ["O", 0.9707, 0.7858, 0.9575], ["O", 0.0626, 0.5475, 0.8934], ["Mg", 0.3463, 0.46, 0.6851], ["O", 0.7427, 0.3322, 0.7099], ["O", 0.5631, 0.0683, 0.677], ["O", 0.1224, 0.638, 0.9869], ["Mg", 0.2068, 0.2696, 0.7366], ["Mg", 0.3887, 0.4154, 0.9194], ["O", 0.7801, 0.4988, 0.8619], ["O", 0.045, 0.8269, 0.8787], ["Mg", 0.1429, 0.1201, 0.5038], ["O", 0.1799, 0.8547, 0.6996], ["Mg", 0.7638, 0.7459, 0.6351], ["O", 0.9567, 0.326, 0.8848], ["O", 0.3505, 0.3934, 0.7434], ["O", 0.4751, 0.0283, 0.9092], ["O", 0.4634, 0.8007, 0.9563], ["Mg", 0.7425, 0.3797, 0.7688], ["O", 0.51, 0.537, 0.4723], ["O", 0.1258, 0.1303, 0.9875], ["O", 0.5732, 0.9727, 0.804], ["O", 0.19, 0.362, 0.669], ["O", 0.7255, 0.8172, 0.5428], ["Ta", 0.7183, 0.9837, 0.6858], ["Mg", 0.2048, 0.3425, 0.8357], ["Mg", 0.2009, 0.9501, 0.5873], ["O", 0.073, 0.6697, 0.6565], ["O", 0.3121, 0.0422, 0.6286], ["Mg", 0.8767, 0.8904, 0.9177], ["Mg", 0.3926, 0.1528, 0.5653], ["Mg", 0.6322, 0.3933, 0.5535], ["O", 0.0432, 0.3942, 0.8117], ["O", 0.341, 0.467, 0.8215], ["Mg", 0.9371, 0.9628, 0.7769], ["O", 0.5184, 0.0258, 0.4744], ["O", 0.8751, 0.3578, 0.4399], ["Mg", 0.9323, 0.3533, 0.5057], ["Mg", 0.6801, 0.1109, 0.7831], ["O", 0.5068, 0.0116, 0.5674], ["O", 0.7548, 0.1004, 0.5507], ["O", 0.2823, 0.2175, 0.7955], ["O", 0.8156, 0.3761, 0.5506], ["O", 0.7353, 0.7714, 0.8923], ["Mg", 0.9694, 0.2431, 0.7861], ["Mg", 0.2519, 0.466, 0.5864], ["O", 0.7924, 0.0437, 0.7367], ["O", 0.9929, 0.0953, 0.8185], ["Mg", 0.1082, 0.7068, 0.9232], ["O", 0.2546, 0.0105, 0.8728], ["O", 0.9722, 0.0471, 0.8968], ["O", 0.7177, 0.2498, 0.8994], ["Mg", 0.9465, 0.0097, 0.631], ["O", 0.2488, 0.2346, 0.4734], ["Mg", 0.4155, 0.9383, 0.5177], ["Mg", 0.3802, 0.628, 0.5009], ["Mg", 0.4118, 0.0661, 0.7926], ["Ta", 0.3765, 0.8835, 0.9124], ["Mg", 0.2314, 0.8343, 0.7634], ["Mg", 0.139, 0.5852, 0.5022], ["Mg", 0.3218, 0.9739, 0.6952], ["Mg", 0.0556, 0.4839, 0.654], ["O", 0.6303, 0.569, 0.5513], ["O", 0.6438, 0.8484, 0.7144], ["O", 0.6573, 0.7315, 0.8052], ["O", 0.8253, 0.8709, 0.8151], ["O", 0.6705, 0.6008, 0.662], ["O", 0.7164, 0.6923, 0.4629], ["Mg", 0.8991, 0.2486, 0.6868], ["O", 0.0051, 0.2077, 0.5268], ["Mg", 0.6046, 0.5861, 0.7776]]}, "definitions": "The barrier for holes is the channel's valence edge less the insulator's, and that for electrons is the insulator's conduction edge less the channel's. By our own rule, the glass's valence edge passes over one filled level for every 20 anions, which in oxides usually puts it 0.2 to 0.7 eV under the highest, and with nitrogen can put it further. Its conduction edge passes over up to as many empty levels that are spread over fewer than ten atoms.", "run_times": ["r²SCAN and HSE06 on the channel's crystal in our DFT code (8 atoms): 26 s on 16 vCPUs (Intel Xeon).", "melt, quench and vibrations of the glass with PET-MAD, 6 runs (115 atoms): 1,229 to 3,295 s each on 4 vCPUs (AMD EPYC, Intel Xeon).", "r²SCAN relaxation of the glass in our DFT code, 6 runs (115 atoms): 214 to 335 s each on 16 vCPUs (AMD EPYC, Intel Xeon).", "levels of the glass in our DFT code, once with HSE06 and twice with dielectric-dependent PBE0, 6 runs (115 atoms): 270 to 458 s each on 16 vCPUs (AMD EPYC, Intel Xeon).", "melt and quench of the insulator on the channel with PET-MAD, 10 runs (242 atoms): 735 to 1,507 s each on 16 vCPUs (AMD EPYC, Intel Xeon).", "r²SCAN relaxation of the stack in our DFT code, 10 runs (242 atoms): 134 to 417 s each on 16 vCPUs (AMD EPYC, Intel Xeon)."]}